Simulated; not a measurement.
{"formula": "Sc3RhS6", "space_group": "R-3", "property": "electric field gradients and quadrupole couplings", "method": {"name": "r²SCAN", "program": "dft", "known_error": "In our tests on 74 crystals, 83 quadrupole couplings of various elements lay typically 10% from the measured ones, and within 25% four times in five, though small ones can be far off."}, "notes": ["The gradients are for atoms at rest. Vzz is the tensor's principal value of largest size. A coupling is the size of eQVzz/h, for the isotope's tabulated quadrupole moment Q (Stone, IAEA, INDC(NDS)-0833, 2021). A site's number counts its element's sites in the structure's order."], "values": {"sites": {"Sc1": {"Vzz_1e21_V_per_m2": -0.029, "asymmetry": 0.0, "Vzz_axis": "along c", "isotope": "45Sc", "quadrupole_coupling_size_MHz": 0.153, "highest_NQR_line_MHz": 0.033}, "Sc2": {"Vzz_1e21_V_per_m2": 0.34, "asymmetry": 0.0, "Vzz_axis": "along c", "isotope": "45Sc", "quadrupole_coupling_size_MHz": 1.79, "highest_NQR_line_MHz": 0.383}, "Rh": {"Vzz_1e21_V_per_m2": 0.51, "asymmetry": 0.0}, "S": {"Vzz_1e21_V_per_m2": 9.84, "asymmetry": 0.23, "isotope": "33S", "quadrupole_coupling_size_MHz": 16.5, "highest_NQR_line_MHz": 8.33}}}, "structure": {"cell": {"a": 6.384, "c": 16.825}, "sites": [["Sc", "3a", 0, 0, 0], ["Sc", "6c", 0, 0, 0.3183], ["Rh", "3b", 0, 0, 0.5], ["S", "18f", 0.0146, 0.3164, 0.582]], "relaxed_in": "r²SCAN", "starting_structure": "a calculated one from the Alexandria database"}, "ground_state": {"method": "r²SCAN", "program": "dft", "energy_above_hull_meV_per_atom": 94, "magnetic_order": "none"}, "notes_on_the_results": {"notes": ["The remaining notes are on the crystal's structure and ground state.", "At its size, the gap in r²SCAN is typically 20 to 40% too narrow, by our tests, and can be under half the real one."]}, "run_times": {"this_property": ["r²SCAN single point with electric field gradients (10 atoms, 6×6×6 k-mesh): 9 s on 4 vCPUs (AMD EPYC)."]}}